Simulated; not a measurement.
{"formula": "MnFeCuGe2", "space_group": "Pmma", "property": "surface energy and work function", "of": {"face": "(1 0 0)", "terminations": ["MnCu, with FeGe2 at 1.27 Å beneath it as cut", "FeGe2, with MnCu at 1.27 Å beneath it as cut"]}, "method": {"name": "r²SCAN on a slab", "program": "dft", "known_error": "In our r²SCAN tests on four faces of Fe and Ni, work functions were 0.25 to 1.0 eV too low, and Fe's mean surface energy matched measurement; other magnets' are untested."}, "notes": ["The slab was started in the crystal's magnetic order, and no other was tried at the face.", "The surface stress is rough: in our test on one face of a metal, it went from 0.8 to 1.9 N/m with the mesh and the thickness.", "The moments are sizes, for each element's outermost atoms, however deep those lie. Each is within a sphere whose radius is about 0.4 of its atom's shortest bond, so a change in that bond at the face changes the value by that alone.", "The cut breaks 11.0 Cu–Ge (2.69 to 2.81 Å), 11.0 Mn–Ge (2.49 to 2.54 Å), 7.3 Fe–Cu (2.64 Å), 7.3 Fe–Ge (2.54 Å), 3.7 Cu–Cu (2.54 Å), 3.7 Mn–Fe (2.59 Å) and 3.7 Mn–Mn (2.54 Å) bonds per nm², for the two new faces together.", "The slab's two sides differ, so its energy and stress are their means, and any pair of numbers is in the order of the terminations.", "The slab is bare and stoichiometric. A learned potential (PET-OMat) chose its cut and starting positions, from which r²SCAN relaxed it, with its middle held. A reconstruction may have been missed, and no other thickness was tried.", "The remaining notes are on the crystal's structure and ground state.", "r²SCAN puts the magnetic metals Cr, Fe and Co too low in energy beside many of their compounds, so one that has been made can seem unstable, most of all where that element is among its competing phases.", "r²SCAN can give a metal moments that are too large, or that the real one lacks, and can choose the wrong order."], "structure": {"cell": {"a": 5.078, "b": 4.032, "c": 6.786}, "sites": [["Mn", "2a", 0, 0, 0], ["Fe", "2e", 0.25, 0, 0.3333], ["Cu", "2d", 0, 0.5, 0.5], ["Ge", "2e", 0.25, 0, 0.6843], ["Ge", "2f", 0.25, 0.5, 0.1303]], "relaxed_in": "r²SCAN", "starting_structure": "a calculated one, made by putting other elements into a structure from the Materials Project or the Crystallography Open Database and relaxing it with the learned potential PET-OMat", "slab": {"atoms": 30, "thickness_A": 15.2, "surface_cell": {"a": 4.03, "b": 6.79, "gamma": 90.0}}}, "values": {"mean_surface_energy_J_per_m2": 1.4, "work_function_eV": [3.65, 4.65], "mean_tensile_surface_stress_averaged_over_directions_N_per_m": 0.2, "outer_atoms_move_out_from_slab_middle_A": [{"Mn": 0.2, "Cu": -0.29}, {"Fe": -0.16, "Ge": -0.03}], "moment_within_spheres_of_topmost_atoms_μB": [{"Mn": 3.91, "Fe": 2.17}, {"Mn": 3.07, "Fe": 2.47}], "their_moment_within_spheres_in_the_crystal_μB": [{"Mn": 2.78, "Fe": 2.32}, {"Mn": 2.78, "Fe": 2.32}]}, "ground_state": {"method": "r²SCAN", "program": "dft", "energy_above_hull_meV_per_atom": 72, "magnetic_order": "ferromagnetic"}, "notes_on_the_results": {"notes": ["Another cut of this face gives 1.34 J/m²."]}, "run_times": {"this_property": ["The learned potential PET-OMat, first guess at the structure, which DFT may not use (10 atoms): 8 s on 4 vCPUs (AMD EPYC).", "The learned potential PET-OMat, screening and relaxations of candidate slabs, 3 runs (at most 96 atoms): from 43 s (1 face) to 2.5 min (14 faces) on 16 vCPUs, summing to 4.0 min.", "r²SCAN relaxation in a fixed cell, 5 runs (spin-polarised, cell with vacuum): from 79 s (20 atoms, 72 k-points, 5 steps) to 19 min (60 atoms, 27 k-points, 7 steps) on 16 vCPUs (Intel Xeon), summing to 31 min.", "r²SCAN single point, 10 runs (spin-polarised): from 51 s (20 atoms, 728 k-points) to 5.8 min (60 atoms, 56 k-points, cell with vacuum) on 16 vCPUs (Intel Xeon), summing to 24 min.", "Together these used 16 vCPU-hours.", "These runs were for 5 cuts of its faces together."]}}